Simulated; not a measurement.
{"formula": "LaPt2B", "space_group": "P6_222", "property": "surface energy and work function", "of": {"face": "(0 0 0 1)", "termination": "half a plane of B, with LaPt2 at 1.33 Å beneath it as cut"}, "method": {"name": "r²SCAN on a slab", "program": "dft", "known_error": "In our r²SCAN tests, work functions were 0.2 eV too low on average and up to 0.7 (37 faces of 16 crystals), and five elements' mean surface energies within 21% of measurement; compounds' are untested."}, "notes": ["The surface stress is rough: in our test on one face of a metal, it went from 0.8 to 1.9 N/m with the mesh and the thickness.", "The cut leaves half of one plane on each side, and a face that ends in a whole plane can have very different values.", "The cut breaks 15.0 La–Pt (3.14 Å), 7.5 La–B (3.08 Å), 7.5 La–La (3.84 Å) and 7.5 Pt–B (2.13 Å) bonds per nm², for the two new faces together.", "The slab is bare and stoichiometric. A learned potential (PET-OMat) chose its cut and starting positions, from which r²SCAN relaxed it. A reconstruction may have been missed, and no other thickness was tried.", "The values leave out spin–orbit coupling."], "structure": {"cell": {"a": 5.553, "c": 7.978}, "sites": [["La", "3c", 0.5, 0, 0], ["Pt", "6i", 0.1544, 0.3088, 0], ["B", "3d", 0.5, 0, 0.5]], "relaxed_in": "r²SCAN", "starting_structure": "a measured one from the Crystallography Open Database", "slab": {"atoms": 48, "thickness_A": 16.0, "surface_cell": {"a": 5.55, "b": 9.62, "gamma": 90.0}}}, "values": {"surface_energy_J_per_m2": 1.33, "work_function_eV": 3.47, "tensile_surface_stress_averaged_over_directions_N_per_m": 0.4, "outer_atoms_move_out_from_slab_middle_A": {"B": -0.84}}, "ground_state": {"method": "r²SCAN", "program": "dft", "energy_above_hull_meV_per_atom": 0, "magnetic_order": "none"}, "notes_on_the_results": {"notes": ["Another cut of this face gives 1.43 J/m², as the mean of its two sides."]}, "run_times": {"this_property": ["The learned potential PET-OMat, first guess at the structure, which DFT may not use (12 atoms): 8 s on 4 vCPUs (AMD EPYC).", "The learned potential PET-OMat, screening and relaxations of candidate slabs, 4 runs (at most 112 atoms): from 55 s (1 face) to 3.2 min (13 faces) on 16 vCPUs, summing to 7.2 min.", "r²SCAN relaxation in a fixed cell, 6 runs (cell with vacuum): from 63 s (24 atoms, 49 k-points, 6 steps) to 4.4 min (72 atoms, 20 k-points, 5 steps) on 16 vCPUs (AMD EPYC), summing to 13 min.", "r²SCAN single point, 7 runs: from 50 s (24 atoms, 100 k-points, cell with vacuum) to 4.0 min (72 atoms, 35 k-points, cell with vacuum) on 16 vCPUs (AMD EPYC), summing to 13 min.", "r²SCAN single point, 4 runs: from 44 s (12 atoms, 900 k-points) to 2.8 min (24 atoms, 540 k-points) on 4 vCPUs, summing to 7.2 min.", "Together these used 9.4 vCPU-hours.", "These runs were for 6 cuts of its faces together."]}}